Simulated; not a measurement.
{"formula": "Hf8RhPd3", "space_group": "P4/mmm", "property": "relaxed structure and formation energy", "method": {"name": "r²SCAN", "program": "dft", "known_error": "On alloys and other crystals with few anions or none in our tests, it missed measured formation enthalpies by 0.05 eV per atom and volumes by 1.5% on average. Its competing phases and elements may have used any of our builds. Put on one zero, their energies agreed within 0.13 meV per atom in nine of ten, but about one magnetic run in fifty ended in another state."}, "notes": ["A learned potential took the relaxation's first steps, and DFT finished it. No distortion of lower symmetry was looked for, except any that an order of spins or orbitals brings, so the crystal may be unstable against one.", "The values with spin–orbit coupling rest on a further run, with no atom moved. All the others leave it out.", "The hull is built from a list of measured and predicted phases of these elements, in the same method. Most of those were relaxed by a learned potential and then loosely by DFT, which in a few left the potential's cell as it was.", "In our tests the cohesive energies of 22 transition metals missed by 0.4 eV per atom on average, and a compound carries its elements' errors in proportion.", "The states at the Fermi level are averaged over about 0.1 eV.", "A label such as Hf1 counts that element's sites, in the structure's order.", "The formation energy is relative to hcp Hf, fcc Rh and fcc Pd (ferromagnetic in r²SCAN, unlike the real metal; the moments lower that metal by about 10 meV per Pd atom).", "Our list of phases has no other structure of this formula, so none was compared."], "structure": {"cell": {"a": 3.261, "c": 21.56}, "sites": [["Hf", "2g", 0, 0, 0.1685], ["Hf", "2g", 0, 0, 0.3276], ["Hf", "2h", 0.5, 0.5, 0.0759], ["Hf", "2h", 0.5, 0.5, 0.4203], ["Rh", "1a", 0, 0, 0], ["Pd", "1b", 0, 0, 0.5], ["Pd", "2h", 0.5, 0.5, 0.248]], "relaxed_in": "r²SCAN", "before_relaxation": {"source": "a guess, made by putting other elements into another crystal's structure, and relaxing or resizing it with learned potentials", "space_group": "P4/mmm", "cell": {"a": 3.269, "c": 21.44}, "sites": [["Hf", "2g", 0, 0, 0.1691], ["Hf", "2g", 0, 0, 0.3275], ["Hf", "2h", 0.5, 0.5, 0.0755], ["Hf", "2h", 0.5, 0.5, 0.4206], ["Rh", "1a", 0, 0, 0], ["Pd", "1b", 0, 0, 0.5], ["Pd", "2h", 0.5, 0.5, 0.2479]]}}, "values": {"formation_energy_eV_per_atom": -0.545, "energy_above_hull_meV_per_atom": 1, "cohesive_energy_eV_per_atom": 6.26, "band_gap_eV": 0.0, "states_at_fermi_level_per_eV_per_atom": 0.66, "unenhanced_sommerfeld_coefficient_mJ_per_K2_per_mol_of_atoms": 1.55, "density_g_per_cm3": 13.4, "volume_Å3_per_atom": 19.1, "magnetic_order": "none", "formation_energy_with_spin_orbit_eV_per_atom": -0.548, "band_gap_with_spin_orbit_eV": 0.0, "states_at_fermi_level_with_spin_orbit_per_eV_per_atom": 0.65, "dimensions_of_bonding": 3, "is_polar": false, "nearest_neighbours_Å": {"Hf–Rh": 2.83, "Hf–Pd": 2.87}, "neighbours": {"Hf1, Hf2 and Hf4": "4 Pd at 2.87 to 2.88 Å and 9 Hf at 3.05 to 3.44 Å", "Hf3": "4 Rh at 2.83 Å and 9 Hf (4 at 3.05, 4 at 3.26 and 1 at 3.27 Å)", "Rh": "8 Hf at 2.83 Å and 4 Rh at 3.26 Å", "Pd1 and Pd2": "8 Hf at 2.87 to 2.88 Å and 4 Pd at 3.26 Å"}, "lowest_mixture_of_other_formulas": [{"formula": "Hf2Pd", "space_group": "I4/mmm", "share_of_atoms": 0.5, "formation_energy_eV_per_atom": -0.514, "structure_is_from": "the Materials Project"}, {"formula": "Hf4RhPd", "space_group": "Cmmm", "share_of_atoms": 0.5, "formation_energy_eV_per_atom": -0.577, "structure_is_from": "OQMD"}], "energy_above_that_mixture_meV_per_atom": 1}, "notes_on_the_results": {"notes": ["The relaxed crystal is itself among the listed phases, one built by analogy with a form of Zr₈Pd₃Ag.", "No lower state came from starting with parallel spins."]}, "run_times": {"relaxation_and_ground_state": ["The learned potential PET-MAD, first guess at the structure, which DFT may not use (12 atoms): 10 s on 4 vCPUs (Intel Xeon).", "r²SCAN single point, 5 runs (12 atoms): from 14 s (144 k-points, light settings) to 65 s (484 k-points) on 4 vCPUs (AMD EPYC), summing to 2.4 min.", "r²SCAN relaxation, 2 runs (12 atoms, 5 steps): 13 s (162 k-points) and 34 s (484 k-points) on 16 vCPUs (AMD EPYC).", "r²SCAN single point with band energies (12 atoms, 196 k-points, bands at 120 k-points): 26 s on 16 vCPUs (Intel Xeon).", "r²SCAN single point with density of states (12 atoms, 98 k-points, 784-point k-mesh for the density of states): 12 s on 16 vCPUs (AMD EPYC).", "r²SCAN+SOC single point with density of states (12 atoms, 98 k-points, 784-point k-mesh for the density of states): 46 s on 16 vCPUs (AMD EPYC).", "Together these used 45 vCPU-minutes."]}}